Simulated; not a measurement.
{"property": "hyperfine couplings of a paramagnetic defect, as ESR and ENDOR would see them", "host": "wurtzite AlN", "formula": "AlN", "defect": "an interstitial C", "symbol": "C_i", "charge": 0, "spin_S": "1", "method": "Every coupling is calculated by DFT, and not measured, in the plane-wave PAW program VASP 6.6.1 (a patched build), with the tensors as in Szász, Hornos, Marsman and Gali (Phys. Rev. B 88, 075202). Each is under its method's name: the screened hybrid HSE06; DD-PBE0, an unscreened hybrid with a share of 1/ε∞ = 0.236 of exact exchange (with ε∞ from r²SCAN in our DFT code); the meta-GGA r²SCAN; or the GGA PBEsol. With less exact exchange a trapped carrier tends to spread further. The cell has 160 sites, on r²SCAN's lattice from our DFT code, with the Γ point alone, a cutoff of 400 eV and the PAW files Al_GW, C and N. The starting structure and the spin came from an earlier search over sites, shapes and spins, in r²SCAN and HSE06 in our DFT code. HSE06 relaxed it at that spin, aiming at forces under 0.05 eV/Å. Each method was then made self-consistent at that one structure and spin, from HSE06's orbitals. To show the one k-point's error, which is probably smaller in the hybrids, PBEsol was also run on a 2×2×2 Monkhorst–Pack mesh. The contact term includes VASP's perturbative term for the core's polarisation at C and N, which VASP finds with a GGA's potential in every method. It leaves out the frozen core's polarisation at Al. The calculation is scalar-relativistic, with no spin–orbit coupling, and so has no g shift and no orbital term. It has no vibrations either. Nuclear spins, moments and abundances are from EasySpin's table, after Stone (IAEA INDC(NDS)-0658 and 0650).", "lab_check": "For nuclei other than transition-metal guests' own, the method passed its check against 73 measured couplings of 45 centres: HSE06's median error in a coupling's size was 7%, with 65 within 30%. DD-PBE0's was 7%, r²SCAN's 10% and PBEsol's 19%. HSE06's median error in 16 measured quadrupole couplings' sizes was 8%, and 58 of 71 centres had the point group of their source's model. Signs weren't checked, and many of the measured values were read from abstracts or from others' tables. Another 8 measured centres have no finished calculation.", "known_error": "In tests in HSE06 on a few centres, the largest coupling of the atom with the most spin changed by up to 7% in a cell twice as large (5 centres, in SiC, AlN, Si₃N₄ and HfO₂), by up to 3% with a higher cutoff and finer grids (9 centres), and by under 1% when relaxed further (10). In the first two of those tests, weaker couplings changed by up to 11% and 6%. All of those were at the Γ point. For five more centres in smaller cells of InGaZnO₄, In₂O₃ and ZnO, three of them at a mean-value point, the higher cutoff and finer grids changed none by over 4%. In narrower gaps the spin reaches further, and the errors are larger: for Se⁺ in Si, in PBEsol, 512 sites on a mesh changed the nearest Si's coupling by about 20%, and a weaker one by over a factor of two. Each PAW file was tested on a few small radicals or free ions, against all-electron X2C in PySCF in the same functional, with the coupling's operator by our own code. Each isotope below has VASP's error in a for the worst test with s-like spin, and for the worst with pure p or d spin, whose a comes from polarisation alone, where there was such a test. Those errors are percentages of the all-electron HSE06 value, and a positive one lies on the side away from zero. With p or d spin, much of r²SCAN's and PBEsol's difference from HSE06 in a is this error in the core's treatment, so b and the atoms' spins compare the functionals more fairly. The field gradients weren't tested in that way. Quadrupole couplings of B, Zn, Ga, Ge and In may be somewhat off. Searching 47 defects again, with three times the random moves, found a state that was over 0.1 eV lower at 5 of their 154 stable charges (3%), all in oxides.", "definitions": "Couplings are for H = S·A·I, with the state's whole spin S, and include the sign of the isotope's magnetic moment. The isotropic part a is the contact term. The axial part b is half of the dipolar principal value of largest size, so an axial tensor has a + 2b along its axis and a − b across it. At g = 2, 28.0 MHz splits a line by 1 mT. Vzz is the electric field gradient's principal value of largest size, and η is |Vxx − Vyy|/|Vzz|. In the methods other than HSE06, b and Vzz are from the principal values whose axes lie nearest to HSE06's. An atom's spin is the net spin, in electrons, of all the space that is nearer to it than to any other atom, so a vacancy's is shared among its neighbours. The parts by angular momentum are those within its PAW sphere, which misses much of a diffuse orbital and can take in some of a neighbour's. Places are in Å from the defect's middle. They and the axes are in the Cartesian frame of the primitive cell below. A small v is a vacancy.", "notes": ["Another state, with S = 0, was relaxed too, and in HSE06 lies 0.08 eV above this one, which is too close to tell which is the ground state.", "The quadrupole coupling of Al may be somewhat too small, through its PAW file."], "structure_in_HSE06": {"in_words": "One C lies 0.58 Å from a 4-fold site of N, with 1 N at 1.31 Å and 3 Al at 1.91 to 2.27 Å. Of the host's other atoms, these have drawn apart: Al–N from 1.89 to 2.68 Å and Al–N from 1.89 to 2.65 Å.", "atoms_as_element_x_y_z_spin": ["C 0.00 0.00 0.00 0.80", "N -0.68 -0.43 -1.03 0.65", "Al -0.20 1.89 0.25 0.08", "Al 1.53 -1.12 0.25 0.08", "Al -1.96 -1.15 0.11 0.03", "Al -0.22 -0.13 2.48 0.02"]}, "spin_on_all_atoms_by_element": {"HSE06": {"Al": 0.31, "C": 0.8, "N": 0.89}, "DD-PBE0": {"Al": 0.31, "C": 0.8, "N": 0.89}, "r²SCAN": {"Al": 0.3, "C": 0.8, "N": 0.9}, "PBEsol": {"Al": 0.35, "C": 0.76, "N": 0.9}, "PBEsol on the mesh": {"Al": 0.34, "C": 0.75, "N": 0.9}}, "isotopes": {"¹³C": {"I": "1/2", "γ/2π_MHz/T": 10.708, "natural_abundance_percent": 1.07, "tests_on_radicals": {"with s-like spin": {"all_electron_a_in_HSE06_MHz": 288, "VASP's_error_percent": {"HSE06": 1, "r²SCAN": 9, "PBEsol": 5}}, "with pure p spin": {"all_electron_a_in_HSE06_MHz": 83.2, "VASP's_error_percent": {"HSE06": 5, "r²SCAN": 40, "PBEsol": 19}}, "VASP's_error_in_b_in_HSE06_percent": 3}}, "²⁷Al": {"I": "5/2", "γ/2π_MHz/T": 11.103, "Q_barn": 0.1466, "natural_abundance_percent": 100.0, "tests_on_radicals": {"with s-like spin": {"all_electron_a_in_HSE06_MHz": 640, "VASP's_error_percent": {"HSE06": -1, "r²SCAN": -5, "PBEsol": 0}}, "with pure p spin": {"all_electron_a_in_HSE06_MHz": -118, "VASP's_error_percent": {"HSE06": 4, "r²SCAN": 11, "PBEsol": -4}}, "VASP's_error_in_b_in_HSE06_percent": 0}}, "¹⁴N": {"I": "1", "γ/2π_MHz/T": 3.078, "Q_barn": 0.02044, "natural_abundance_percent": 99.632, "tests_on_radicals": {"with s-like spin": {"all_electron_a_in_HSE06_MHz": 127, "VASP's_error_percent": {"HSE06": 2, "r²SCAN": 13, "PBEsol": 5}}, "with pure p spin": {"all_electron_a_in_HSE06_MHz": 26.2, "VASP's_error_percent": {"HSE06": 6, "r²SCAN": 67, "PBEsol": 22}}, "VASP's_error_in_b_in_HSE06_percent": 3}}}, "about_the_shells": "No symmetry was imposed on the runs. The approximate point group has those of the crystal's operations that keep the nearby atoms within 0.07 Å (0.2 Å in a flexible network, if its bonds match), and the main spins and their couplings within 15%, in HSE06 or on a mesh if one was run. Spins and tensors are averaged over it, since the supercell and its k-point often have less symmetry than the defect. Where they split like nuclei by more than that, the group found is too low. A shell is the nuclei of one element that lie about as far from the defect's middle and whose principal values match within about 5% of the largest, by symmetry or by chance. Its values are their mean, and its place, neighbours and axis are those of one of them. Only the defect's own atoms, those with the most spin and the most strongly coupled are given, and none that lies nearly as close to the defect's image in the next cell. The values are for one frozen structure, whose spin can be gathered on fewer atoms than ESR finds. A real centre that hops or tunnels between like distortions shows their average, and one on another of the host's sites may differ.", "approximate_point_group": "Cs", "shells": [{"nucleus": "¹³C", "count": 1, "role": "the defect's own and the one with the most spin in HSE06", "place_Å": "0.00 0.00 0.00", "neighbours": "1 N at 1.31 Å and 3 Al at 1.91 to 2.27 Å", "spin_on_each_atom": {"HSE06": 0.802, "DD-PBE0": 0.801, "r²SCAN": 0.801, "PBEsol": 0.755, "PBEsol on the mesh": 0.753}, "spin_in_its_sphere_in_HSE06": {"s": 0.017, "p": 0.418}, "isotropic_a_MHz": {"HSE06": 10.0, "DD-PBE0": 9.19, "r²SCAN": 35.3}, "core's_part_of_a_in_HSE06_MHz": -45.8, "axial_b_MHz": {"HSE06": -20.4, "DD-PBE0": -20.4, "r²SCAN": -21.3, "PBEsol": -18.7, "PBEsol on the mesh": -18.6}, "principal_values_in_HSE06_MHz": [44.8, -30.9, 16.1], "axis_of_b_in_HSE06": "0.54 0.31 0.78"}, {"nucleus": "²⁷Al", "count": 2, "place_Å": "-0.20 1.89 0.25", "from_the_nearest_atom_with_the_most_spin_Å": 1.91, "neighbours": "3 N at 1.86 to 1.87 Å and 1 C at 1.91 Å", "spin_on_each_atom": {"HSE06": 0.082, "DD-PBE0": 0.082, "r²SCAN": 0.079, "PBEsol": 0.083, "PBEsol on the mesh": 0.082}, "spin_in_its_sphere_in_HSE06": {"s": 0.018, "p": 0.035, "d": 0.017}, "isotropic_a_MHz": {"HSE06": 77.3, "DD-PBE0": 77.8, "r²SCAN": 77.2, "PBEsol": 77.2, "PBEsol on the mesh": 76.0}, "axial_b_MHz": {"HSE06": 8.09, "DD-PBE0": 8.1, "r²SCAN": 7.83, "PBEsol": 7.82, "PBEsol on the mesh": 7.79}, "principal_values_in_HSE06_MHz": [93.5, 69.7, 68.7], "axis_of_b_in_HSE06": "-0.06 0.97 0.22", "quadrupole_coupling_eQVzz/h_MHz": {"HSE06": 5.51, "DD-PBE0": 5.51, "r²SCAN": 5.26, "PBEsol": 5.41, "PBEsol on the mesh": 5.38}, "η_in_HSE06": 0.12}, {"nucleus": "²⁷Al", "count": 1, "place_Å": "-0.32 -0.19 -2.78", "from_the_nearest_atom_with_the_most_spin_Å": 2.81, "neighbours": "4 N at 1.81 to 1.87 Å", "spin_on_each_atom": {"HSE06": 0.042, "DD-PBE0": 0.043, "r²SCAN": 0.041, "PBEsol": 0.046, "PBEsol on the mesh": 0.046}, "spin_in_its_sphere_in_HSE06": {"s": 0.009, "p": 0.016, "d": 0.012}, "isotropic_a_MHz": {"HSE06": 40.2, "DD-PBE0": 40.6, "r²SCAN": 41.0, "PBEsol": 44.2, "PBEsol on the mesh": 43.5}, "axial_b_MHz": {"HSE06": 3.9, "DD-PBE0": 3.92, "r²SCAN": 3.8, "PBEsol": 3.89, "PBEsol on the mesh": 3.94}, "principal_values_in_HSE06_MHz": [48.0, 36.9, 35.6], "axis_of_b_in_HSE06": "-0.12 -0.07 0.99", "quadrupole_coupling_eQVzz/h_MHz": {"HSE06": 6.46, "DD-PBE0": 6.46, "r²SCAN": 6.12, "PBEsol": 6.11, "PBEsol on the mesh": 6.02}, "η_in_HSE06": 0.51}, {"nucleus": "¹⁴N", "count": 1, "place_Å": "-0.68 -0.43 -1.03", "from_the_nearest_atom_with_the_most_spin_Å": 1.31, "neighbours": "1 C at 1.31 Å and 2 Al at 1.81 to 1.86 Å", "spin_on_each_atom": {"HSE06": 0.649, "DD-PBE0": 0.648, "r²SCAN": 0.643, "PBEsol": 0.609, "PBEsol on the mesh": 0.612}, "spin_in_its_sphere_in_HSE06": {"s": 0.013, "p": 0.426}, "isotropic_a_MHz": {"HSE06": 7.94, "DD-PBE0": 7.51, "r²SCAN": 16.6, "PBEsol": 3.16, "PBEsol on the mesh": 3.33}, "core's_part_of_a_in_HSE06_MHz": -17.2, "axial_b_MHz": {"HSE06": 9.18, "DD-PBE0": 9.14, "r²SCAN": 9.24, "PBEsol": 7.75, "PBEsol on the mesh": 7.76}, "principal_values_in_HSE06_MHz": [26.3, -9.75, 7.27], "quadrupole_coupling_eQVzz/h_MHz": {"HSE06": 1.3, "DD-PBE0": 1.29, "r²SCAN": 1.27, "PBEsol": 1.06, "PBEsol on the mesh": 1.06}, "η_in_HSE06": 0.48}, {"nucleus": "¹⁴N", "count": 1, "place_Å": "-1.82 -1.06 1.99", "from_the_nearest_atom_with_the_most_spin_Å": 2.9, "neighbours": "4 Al at 1.88 to 1.92 Å", "spin_on_each_atom": {"HSE06": 0.046, "DD-PBE0": 0.046, "r²SCAN": 0.048, "PBEsol": 0.049, "PBEsol on the mesh": 0.049}, "spin_in_its_sphere_in_HSE06": {"s": 0.005, "p": 0.027}, "isotropic_a_MHz": {"HSE06": 7.76, "DD-PBE0": 7.74, "r²SCAN": 8.51, "PBEsol": 7.69, "PBEsol on the mesh": 7.78}, "core's_part_of_a_in_HSE06_MHz": -0.91, "axial_b_MHz": {"HSE06": 1.14, "DD-PBE0": 1.14, "r²SCAN": 1.21, "PBEsol": 1.14, "PBEsol on the mesh": 1.15}, "principal_values_in_HSE06_MHz": [10.0, 6.64, 6.6], "axis_of_b_in_HSE06": "-0.64 -0.37 0.67", "quadrupole_coupling_eQVzz/h_MHz": {"HSE06": 0.15, "DD-PBE0": 0.15, "r²SCAN": 0.14, "PBEsol": 0.13, "PBEsol on the mesh": 0.13}, "η_in_HSE06": 0.13}, {"nucleus": "¹⁴N", "count": 2, "place_Å": "1.35 2.61 -0.50", "from_the_nearest_atom_with_the_most_spin_Å": 2.98, "neighbours": "4 Al at 1.86 to 1.90 Å", "spin_on_each_atom": {"HSE06": 0.029, "DD-PBE0": 0.029, "r²SCAN": 0.03, "PBEsol": 0.032, "PBEsol on the mesh": 0.033}, "spin_in_its_sphere_in_HSE06": {"s": 0.003, "p": 0.018}, "isotropic_a_MHz": {"HSE06": 4.7, "DD-PBE0": 4.69, "r²SCAN": 5.14, "PBEsol": 4.77, "PBEsol on the mesh": 4.69}, "core's_part_of_a_in_HSE06_MHz": -0.6, "axial_b_MHz": {"HSE06": 0.79, "DD-PBE0": 0.79, "r²SCAN": 0.84, "PBEsol": 0.83, "PBEsol on the mesh": 0.86}, "principal_values_in_HSE06_MHz": [6.28, 3.92, 3.89], "axis_of_b_in_HSE06": "0.44 0.89 -0.14", "quadrupole_coupling_eQVzz/h_MHz": {"HSE06": -0.46, "DD-PBE0": -0.46, "r²SCAN": -0.45, "PBEsol": -0.42, "PBEsol on the mesh": -0.41}, "η_in_HSE06": 0.53}, {"nucleus": "²⁷Al", "count": 2, "place_Å": "1.34 4.39 0.08", "from_the_nearest_atom_with_the_most_spin_Å": 4.59, "neighbours": "4 N at 1.87 to 1.90 Å", "spin_on_each_atom": {"HSE06": 0.004, "DD-PBE0": 0.004, "r²SCAN": 0.005, "PBEsol": 0.005, "PBEsol on the mesh": 0.005}, "spin_in_its_sphere_in_HSE06": {"s": 0.001, "p": 0.002}, "isotropic_a_MHz": {"HSE06": 5.33, "DD-PBE0": 5.4, "r²SCAN": 5.9, "PBEsol": 6.76, "PBEsol on the mesh": 5.23}, "axial_b_MHz": {"HSE06": 0.45, "DD-PBE0": 0.45, "r²SCAN": 0.48, "PBEsol": 0.51, "PBEsol on the mesh": 0.51}, "principal_values_in_HSE06_MHz": [6.23, 4.97, 4.79], "axis_of_b_in_HSE06": "-0.08 0.90 0.43", "quadrupole_coupling_eQVzz/h_MHz": {"HSE06": 2.42, "DD-PBE0": 2.42, "r²SCAN": 2.38, "PBEsol": 2.36, "PBEsol on the mesh": 2.34}, "η_in_HSE06": 0.68}, {"nucleus": "²⁷Al", "count": 1, "place_Å": "-0.22 -0.13 2.48", "from_the_nearest_atom_with_the_most_spin_Å": 2.49, "neighbours": "4 N at 1.92 to 1.96 Å", "spin_on_each_atom": {"HSE06": 0.024, "DD-PBE0": 0.024, "r²SCAN": 0.022, "PBEsol": 0.026, "PBEsol on the mesh": 0.026}, "spin_in_its_sphere_in_HSE06": {"s": -0.001, "p": 0.003, "d": 0.005}, "isotropic_a_MHz": {"HSE06": -4.13, "DD-PBE0": -3.96, "r²SCAN": -3.41, "PBEsol": -0.25, "PBEsol on the mesh": -0.55}, "axial_b_MHz": {"HSE06": 1.74, "DD-PBE0": 1.75, "r²SCAN": 1.67, "PBEsol": 1.75, "PBEsol on the mesh": 1.73}, "principal_values_in_HSE06_MHz": [-6.0, -5.75, -0.65], "axis_of_b_in_HSE06": "-0.09 -0.05 0.99", "quadrupole_coupling_eQVzz/h_MHz": {"HSE06": 4.73, "DD-PBE0": 4.73, "r²SCAN": 4.58, "PBEsol": 4.33, "PBEsol on the mesh": 4.31}, "η_in_HSE06": 0.15}], "zero_field_splitting": {"about": "It's for H = D(Sz² − S(S+1)/3) + E(Sx² − Sy²), and has only the electrons' magnetic dipole interaction, in one spin-polarised determinant. That leaves out spin–orbit coupling, which matters beside heavier atoms, or where two spins share one atom or a diatomic. It isn't corrected for spin contamination, which can change it by tens of per cent. A D or an E under about 150 MHz can be wholly the supercell's, and where E is near D/3, D's sign means little. Unless symmetry makes it zero, a small E beside a large D is rough, and is given only as a bound. It missed its check against 8 measured centres in diamond, SiC and h-BN: HSE06's median error in D's size was 42%, with 6 too large, and PBEsol's was 23%.", "D_MHz": {"HSE06": 12023, "DD-PBE0": 11974, "r²SCAN": 12393, "PBEsol": 10189}, "size_of_E_MHz": {"HSE06": "under 160", "DD-PBE0": "under 150", "PBEsol": "under 90"}, "axis_in_HSE06": "0.54 0.31 0.78"}, "agreement_between_methods": {"about": "Each is against HSE06. The overlap is 1 − Σ|s − s′|/Σ(|s| + |s′|) over all atoms, and is 1 where their spins are the same. The counts and the mean are over the shells above that have a principal value of 5 MHz or more in HSE06, and the mean is of the changes' sizes, in the principal value whose axis lies nearest to that of HSE06's largest. DD-PBE0 has nearly HSE06's share of exact exchange in this host, so their agreement is little test.", "DD-PBE0": {"overlap_of_the_atoms'_spins": 1.0, "shells_with_the_same_sign_of_a": "8 of 8", "same_strongest_shell": true, "mean_change_in_the_largest_principal_value_percent": 1}, "r²SCAN": {"overlap_of_the_atoms'_spins": 0.99, "shells_with_the_same_sign_of_a": "8 of 8", "same_strongest_shell": true, "mean_change_in_the_largest_principal_value_percent": 17}, "PBEsol": {"overlap_of_the_atoms'_spins": 0.96, "shells_with_the_same_sign_of_a": "8 of 8", "same_strongest_shell": true, "mean_change_in_the_largest_principal_value_percent": 18}}, "host_crystal": {"space_group": "P6_3mc", "primitive_cell_Å": ["3.1071 0.0000 0.0000", "-1.5536 2.6908 0.0000", "0.0000 0.0000 4.9789"], "supercell_matrix": [[-4, 0, 0], [1, -2, 2], [2, 5, 0]], "nearest_image_Å": 12.4}, "run_times": ["a rough start in PBEsol or PBEsol+U, an HSE06 relaxation, and the couplings in HSE06 and then in the three other methods, and in PBEsol on a mesh, in VASP (161 atoms): 5,056 s on 16 vCPUs (AMD EPYC).", "a rough start in PBEsol or PBEsol+U and an HSE06 relaxation of the other state, in VASP (161 atoms): 2,069 s on 16 vCPUs (AMD EPYC)."]}